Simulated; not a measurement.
{"formula": "Sc2Ir5P2", "space_group": "P4/mmm", "property": "relaxed structure and formation energy", "method": {"name": "r²SCAN", "program": "our DFT code", "known_error": "On compounds other than oxides and halides in our tests, it missed measured formation enthalpies by 0.06 eV per atom and volumes by 1.6% on average. Its competing phases and elements may have used any of our builds. Put on one zero, their energies agreed within 0.13 meV per atom in nine of ten, but about one magnetic run in fifty ended in another state."}, "notes": ["A learned potential took the relaxation's first steps, and DFT finished it. No distortion of lower symmetry was looked for, except any that an order of spins or orbitals brings, so the crystal may be unstable against one.", "The values with spin–orbit coupling rest on a further run, with no atom moved. All the others leave it out. In our tests on six compounds, our DFT code and VASP differed by 0.01 eV per atom on average in the coupling's effect on the formation energy.", "The hull is built from a list of measured and predicted phases of these elements, in the same method. Most of those were relaxed by a learned potential and then loosely by DFT, which in a few left the potential's cell as it was.", "In our tests the cohesive energies of 22 transition metals missed by 0.4 eV per atom on average, and a compound carries its elements' errors in proportion.", "The states at the Fermi level are averaged over about 0.1 eV.", "A label such as Sc1 counts that element's sites, in the structure's order.", "The formation energy is relative to hcp Sc (ferromagnetic in r²SCAN, unlike the real metal; the moments lower that metal by about 40 meV per Sc atom), fcc Ir and black P (measured enthalpies usually start from red P or else from white P, which lies higher).", "Our list of phases has no other structure of this formula, so none was compared."], "values": {"formation_energy_eV_per_atom": -0.974, "energy_above_hull_meV_per_atom": 0, "cohesive_energy_eV_per_atom": 6.58, "band_gap_eV": 0.0, "states_at_fermi_level_per_eV_per_atom": 0.33, "unenhanced_sommerfeld_coefficient_mJ_per_K2_per_mol_of_atoms": 0.77, "density_g_per_cm3": 13.66, "volume_Å3_per_atom": 15.03, "magnetic_order": "none", "formation_energy_with_spin_orbit_eV_per_atom": -0.953, "band_gap_with_spin_orbit_eV": 0.0, "states_at_fermi_level_with_spin_orbit_per_eV_per_atom": 0.36, "dimensions_of_bonding": 3, "is_polar": false, "nearest_neighbours_Å": {"P–P": 2.21, "Ir–P": 2.29, "Ir–Ir": 2.83, "Sc–Ir": 2.83}, "neighbours": {"Sc1": "12 Ir at 2.83 Å [cuboctahedron]", "Sc2": "8 Ir at 2.99 Å and 8 P at 3.04 Å", "Ir1": "8 Ir at 2.83 Å and 4 Sc at 2.83 Å", "Ir2": "2 P at 2.29 Å (122° apart), 4 Sc (2 at 2.83 and 2 at 2.99 Å) and 6 Ir at 2.83 Å", "P": "1 P at 2.21 Å, 4 Ir at 2.29 Å and 4 Sc at 3.04 Å"}, "lowest_mixture_of_other_formulas": [{"formula": "Sc3Ir7P4", "space_group": "C2/m", "share_of_atoms": 0.778, "formation_energy_eV_per_atom": -1.014, "structure_is_by_analogy": true}, {"formula": "ScIr2", "space_group": "P6_3/mmc", "share_of_atoms": 0.133, "formation_energy_eV_per_atom": -0.848, "structure_is_from": "OQMD"}, {"formula": "ScIr7", "space_group": "Fm-3m", "share_of_atoms": 0.089, "formation_energy_eV_per_atom": -0.389, "structure_is_from": "Alexandria"}], "energy_above_that_mixture_meV_per_atom": -38}, "structure": {"cell": {"a": 4.006, "c": 8.431}, "sites": [["Sc", "1a", 0, 0, 0], ["Sc", "1b", 0, 0, 0.5], ["Ir", "1c", 0.5, 0.5, 0], ["Ir", "4i", 0, 0.5, 0.2374], ["P", "2h", 0.5, 0.5, 0.3689]], "relaxed_in": "r²SCAN", "before_relaxation": {"source": "a calculated one from the Alexandria database", "space_group": "P4/mmm", "cell": {"a": 4.033, "c": 8.485}, "sites": [["Sc", "1a", 0, 0, 0], ["Sc", "1b", 0, 0, 0.5], ["Ir", "1c", 0.5, 0.5, 0], ["Ir", "4i", 0, 0.5, 0.2372], ["P", "2h", 0.5, 0.5, 0.3697]]}}, "notes_on_the_results": {"notes": ["Through its 8 P, Sc2 shares faces with 4 Sc, and edges with 4 Sc. That count leaves out Ir.", "The ScIr₂ in the mixture lies 37 meV per atom below a measured form, which is in space group Fd-3m (COD 2310175).", "The relaxed crystal is itself among the listed phases, one from Alexandria.", "No lower state came from starting with parallel or opposed spins."]}, "run_times": {"relaxation_and_ground_state": ["The learned potential PET-MAD, first guess at the structure, which DFT may not use (9 atoms): 16 s on 4 vCPUs (AMD EPYC).", "Our DFT code, r²SCAN single point, 10 runs: from 8 s (9 atoms, 294 k-points, light settings) to 32 s (18 atoms, 150 k-points, spin-polarised, light settings) on 4 vCPUs (AMD EPYC), summing to 2.5 min.", "Our DFT code, r²SCAN single point, 2 runs (18 atoms, spin-polarised, light settings): 10 s (196 k-points) and 12 s (150 k-points) on 16 vCPUs (AMD EPYC).", "Our DFT code, r²SCAN relaxation (9 atoms, 294 k-points, 6 steps): 18 s on 4 vCPUs (AMD EPYC).", "Our DFT code, r²SCAN relaxation (9 atoms, 648 k-points, 4 steps): 13 s on 16 vCPUs (AMD EPYC).", "Our DFT code, r²SCAN single point with band energies (9 atoms, 384 k-points, bands at 160 k-points): 7 s on 16 vCPUs (AMD EPYC).", "Our DFT code, r²SCAN single point with density of states (9 atoms, 128 k-points, 1,024-point k-mesh for the density of states): 17 s on 4 vCPUs (AMD EPYC).", "Our DFT code, r²SCAN+SOC single point with density of states (9 atoms, 128 k-points, 1,024-point k-mesh for the density of states): 19 s on 16 vCPUs (AMD EPYC).", "Together these used 30 vCPU-minutes."]}}